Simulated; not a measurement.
{"material": "CuAu(101) on BaO(001) (rock salt structure)", "family": "metal films on oxides and halides", "design": {"metal": "CuAu(101)", "substrate": "BaO(001)"}, "interface": "CuAu(101) on BaO(001) (rock salt structure)", "metal_structure": "L1₀", "model": "A clean film on a clean face, at 0 K. It is strained to a common cell with at least six of its atoms to a layer, and never to a smaller one or a multiple of that, even where the two lattices match, so it usually meets the face at many different sites. The work of adhesion is the work to part them, or twice the metal's surface energy if that is less. The contact angle follows from it by the Young–Dupré equation.", "method": "r²SCAN+rVV10 with PAW at 450 eV, in the DFT code. The learned potential PET-MAD searched for the face's reconstruction and the film's placing, and DFT relaxed the lowest that it found, with the ceramic's lower half held and the film's outer layers rigid. There is no dipole correction. Each material's crystal and surface energy, and an insulator's band edges, were calculated once beforehand, and aren't among this design's timed runs.", "check_against_measurements": {"summary": "The work of adhesion was compared with published wetting, mostly read at second hand (Harding 1970, Ogino 1973, Li 1992, Gladkikh 2015, and others). Nearly all is of liquid drops, whose works were divided by 0.78, the median ratio of the liquids' measured tensions to the calculated surface energies. On 46 pairs, changes were 0.73 J/m² off, against 0.84 for predicting none, but changes of substrate alone were no better than predicting none, and Fe, Co and Ni on silica came out about 1 J/m² too low. So the least change is supported only for a change of metal. A single contact angle, fitted to all pairs, does better, at 0.60. Pairs that reacted in the laboratory were left out, though some are allowed here, such as Ti on MgO. The angle was not scored, and the height and the barrier are unchecked. Three pairs that were found later, on Y₂O₃ and BaTiO₃, were missed by 0.4 to 0.6 J/m², and leave those figures nearly as they are. Only 16 of the listed crystals were compared, so the rest are unchecked, as are films of Sb, Bi and compounds.", "properties": {"work of adhesion": {"bar": "missed, with an error in a change of 0.73 J/m² where at most 0.45 was allowed, and 73% of signs right where 80% were needed", "least_change_taken_as_resolved": "0.8 J/m²"}}, "failed": {"a work of adhesion's change between two substrates": "an error in a change of 0.68 J/m², against a bar of 0.45 and 0.60 for predicting no change"}}, "warnings": ["The film is perfectly ordered, and none of its elements is let gather at a face. Its contact angle is only formal."], "caution": "Some of these results are doubtful; see the notes after them.", "work_of_adhesion_J_per_m2": 0.9, "work_to_part_J_per_m2": 0.9, "work_to_part_before_sides_relax_J_per_m2": 1.35, "work_to_part_by_PET_MAD_J_per_m2": 0.57, "given_back_as_sides_relax_J_per_m2": {"film": 0.3, "ceramic": 0.16}, "contact_angle_degrees": 111, "metal_surface_energy_J_per_m2": 1.41, "ceramic_surface_energy_mean_of_both_faces_J_per_m2": 0.56, "first_layer_above_highest_ceramic_atom_angstrom": 2.64, "first_layer_to_nearest_ceramic_atom": {"Au–Ba": {"least_angstrom": 3.44, "mean_angstrom": 3.52, "film_atoms": 6, "film_atoms_near_the_least": 6, "near_means_within_angstrom": 0.35}, "Au–O": {"least_angstrom": 3.6, "mean_angstrom": 3.65, "film_atoms": 6, "film_atoms_near_the_least": 6, "near_means_within_angstrom": 0.35}, "Cu–Ba": {"least_angstrom": 3.23, "mean_angstrom": 3.36, "film_atoms": 6, "film_atoms_near_the_least": 6, "near_means_within_angstrom": 0.35}, "Cu–O": {"least_angstrom": 1.93, "mean_angstrom": 3.22, "film_atoms": 6, "film_atoms_near_the_least": 2, "near_means_within_angstrom": 0.35}}, "in_the_top_angstrom_of_a_cell_of_the_bare_face": "1 Ba and 1 O", "area_angstrom2": 76.1, "film_principal_strains": [0.0136, -0.0304], "angle_as_laid_between_film_shortest_in_plane_bond_and_face_shortest_repeat_degrees": 14.0, "k_mesh": [5, 2, 1], "electron_barrier_with_HSE06_edges_eV": 1.93, "ceramic_HSE06_gap_on_its_mesh_eV": 3.27, "barrier_range_over_the_middle_atoms_eV": 0.97, "barrier_definition": "The bulk's HSE06 conduction edge, lined up on the electrostatic potential at the slab's middle atoms, less the slab's r²SCAN+rVV10 Fermi level. The range is the span of those atoms' line-ups. That span is between single sites of a thin, relaxed slab, and isn't the mean's error. In 173 test designs the innermost atoms alone moved the mean by at most about 0.25 eV.", "bulk_HSE06_and_r2SCAN_edges_seconds_on_16_CPUs": 16, "crystals": ["CuAu is indexed in P4/mmm, with a = 2.845 Å, c = 3.533 Å, as DFT relaxed it. It started from the Crystallography Open Database's entry 9004223, which PET-MAD relaxed first."], "structure_relaxed_by_PET_MAD": {"cell_angstrom": [[3.902, 3.902, 0.0], [-7.803, 11.705, 0.0], [0.0, 0.0, 26.432]], "elements": ["Ba", "Ba", "Ba", "Ba", "Ba", "O", "O", "O", "O", "O", "Ba", "Ba", "Ba", "Ba", "Ba", "O", "O", "O", "O", "O", "Ba", "Ba", "Ba", "Ba", "Ba", "O", "O", "O", "O", "O", "Cu", "Cu", "Cu", "Cu", "Cu", "Cu", "Au", "Au", "Au", "Au", "Au", "Au", "Cu", "Cu", "Cu", "Cu", "Cu", "Cu", "Au", "Au", "Au", "Au", "Au", "Au", "Cu", "Cu", "Cu", "Cu", "Cu", "Cu", "Au", "Au", "Au", "Au", "Au", "Au", "Cu", "Cu", "Cu", "Cu", "Cu", "Cu", "Au", "Au", "Au", "Au", "Au", "Au"], "positions_angstrom": [[-1.952, 9.75, 5.5], [-5.854, 9.75, 5.5], [-5.854, 13.652, 5.5], [1.949, 5.848, 5.5], [-1.952, 5.848, 5.5], [-3.928, 11.689, 5.596], [3.875, 3.886, 5.596], [-0.027, 3.886, 5.596], [-0.027, 7.787, 5.596], [-3.928, 7.787, 5.596], [-3.902, 7.803, 8.231], [-3.902, 11.705, 8.231], [0.0, 0.0, 8.231], [0.0, 3.902, 8.231], [0.0, 7.803, 8.231], [-1.951, 9.754, 8.231], [-5.852, 9.754, 8.231], [1.951, 1.951, 8.231], [1.951, 5.852, 8.231], [-1.951, 5.852, 8.231], [-1.938, 9.746, 11.156], [-5.848, 9.749, 10.977], [1.963, 1.942, 11.164], [1.889, 5.912, 11.08], [-1.888, 5.789, 11.067], [-3.906, 11.721, 10.767], [-7.728, 11.649, 11.418], [0.016, 3.908, 10.812], [-0.002, 7.822, 10.819], [-3.949, 7.871, 11.378], [-0.21, 11.935, 13.332], [-2.21, 10.062, 14.297], [-5.427, 13.281, 14.304], [-8.697, 16.545, 14.266], [-3.611, 15.334, 13.361], [-6.76, 18.511, 14.274], [-1.583, 7.477, 14.174], [0.368, 9.427, 14.18], [-2.866, 12.68, 14.124], [-6.128, 15.918, 14.176], [-4.829, 10.718, 14.114], [-4.169, 17.874, 14.171], [1.056, 10.697, 16.452], [-0.903, 8.752, 16.456], [-4.136, 11.987, 16.428], [-7.386, 15.235, 16.462], [-2.186, 13.941, 16.407], [-5.441, 17.193, 16.449], [-3.511, 9.38, 16.431], [-1.527, 11.362, 16.43], [-4.765, 14.599, 16.439], [-8.052, 17.853, 16.493], [-2.846, 16.52, 16.439], [-6.101, 19.805, 16.494], [-0.853, 12.606, 18.716], [-2.804, 10.655, 18.716], [-6.055, 13.906, 18.716], [-9.306, 17.158, 18.716], [-4.104, 15.857, 18.716], [-7.355, 19.108, 18.716], [-2.153, 8.054, 18.716], [-0.202, 10.005, 18.716], [-3.454, 13.256, 18.716], [-6.705, 16.507, 18.716], [-5.405, 11.305, 18.716], [-4.754, 18.458, 18.716], [0.426, 11.326, 20.932], [-1.524, 9.376, 20.932], [-4.776, 12.627, 20.932], [-8.027, 15.878, 20.932], [-2.825, 14.578, 20.932], [-6.076, 17.829, 20.932], [-4.125, 10.026, 20.932], [-2.175, 11.977, 20.932], [-5.426, 15.228, 20.932], [-8.677, 18.48, 20.932], [-3.475, 17.179, 20.932], [-6.726, 20.43, 20.932]]}, "structure_relaxed_by_DFT": {"cell_angstrom": [[3.902, 3.902, 0.0], [-7.803, 11.705, 0.0], [0.0, 0.0, 26.432]], "elements": ["Ba", "Ba", "Ba", "Ba", "Ba", "O", "O", "O", "O", "O", "Ba", "Ba", "Ba", "Ba", "Ba", "O", "O", "O", "O", "O", "Ba", "Ba", "Ba", "Ba", "Ba", "O", "O", "O", "O", "O", "Cu", "Cu", "Cu", "Cu", "Cu", "Cu", "Au", "Au", "Au", "Au", "Au", "Au", "Cu", "Cu", "Cu", "Cu", "Cu", "Cu", "Au", "Au", "Au", "Au", "Au", "Au", "Cu", "Cu", "Cu", "Cu", "Cu", "Cu", "Au", "Au", "Au", "Au", "Au", "Au", "Cu", "Cu", "Cu", "Cu", "Cu", "Cu", "Au", "Au", "Au", "Au", "Au", "Au"], "positions_angstrom": [[-1.952, 9.75, 5.5], [-5.854, 9.75, 5.5], [-5.854, 13.652, 5.5], [1.949, 5.848, 5.5], [-1.952, 5.848, 5.5], [-3.928, 11.689, 5.596], [3.875, 3.886, 5.596], [-0.027, 3.886, 5.596], [-0.027, 7.787, 5.596], [-3.928, 7.787, 5.596], [-3.902, 7.803, 8.231], [-3.902, 11.705, 8.231], [0.0, 0.0, 8.231], [0.0, 3.902, 8.231], [0.0, 7.803, 8.231], [-1.951, 9.754, 8.231], [-5.852, 9.754, 8.231], [1.951, 1.951, 8.231], [1.951, 5.852, 8.231], [-1.951, 5.852, 8.231], [-1.938, 9.742, 11.082], [-5.84, 9.744, 10.954], [1.944, 1.959, 11.094], [1.898, 5.914, 11.057], [-1.873, 5.781, 11.051], [-3.893, 11.677, 10.76], [-7.722, 11.626, 11.408], [0.006, 3.87, 10.802], [0.008, 7.775, 10.808], [-3.953, 7.856, 11.358], [-0.184, 11.886, 13.275], [-2.175, 10.032, 14.289], [-5.399, 13.251, 14.288], [-8.675, 16.514, 14.268], [-3.602, 15.314, 13.31], [-6.729, 18.475, 14.284], [-1.565, 7.454, 14.162], [0.394, 9.401, 14.165], [-2.839, 12.663, 14.124], [-6.102, 15.89, 14.169], [-4.811, 10.688, 14.118], [-4.141, 17.84, 14.165], [1.061, 10.69, 16.426], [-0.902, 8.744, 16.421], [-4.132, 11.978, 16.398], [-7.377, 15.223, 16.434], [-2.176, 13.93, 16.4], [-5.432, 17.179, 16.425], [-3.503, 9.376, 16.419], [-1.525, 11.353, 16.423], [-4.76, 14.588, 16.425], [-8.049, 17.846, 16.476], [-2.838, 16.514, 16.425], [-6.098, 19.798, 16.478], [-0.874, 12.628, 18.669], [-2.825, 10.677, 18.669], [-6.076, 13.928, 18.669], [-9.328, 17.18, 18.669], [-4.126, 15.879, 18.669], [-7.377, 19.13, 18.669], [-2.175, 8.076, 18.669], [-0.224, 10.027, 18.669], [-3.475, 13.278, 18.669], [-6.727, 16.529, 18.669], [-5.426, 11.327, 18.669], [-4.776, 18.48, 18.669], [0.405, 11.348, 20.885], [-1.546, 9.398, 20.885], [-4.797, 12.649, 20.885], [-8.049, 15.9, 20.885], [-2.846, 14.6, 20.885], [-6.098, 17.851, 20.885], [-4.147, 10.048, 20.885], [-2.196, 11.999, 20.885], [-5.447, 15.25, 20.885], [-8.699, 18.502, 20.885], [-3.497, 17.201, 20.885], [-6.748, 20.452, 20.885]]}, "notes_on_the_results": {"warnings": ["The first layer has been pulled out of shape. For 1 of its 6 Cu, the nearest atom of the film's other layers is 3.46 Å away, against 2.66 Å as it was laid. Parting the film just behind that layer wasn't calculated.", "The ceramic's top, from which the height is taken, is at its highest O, and 0.45 Å above the bare face's. Of the atoms in its outer 1 Å, 2 of 5 O have risen by 0.50 to 0.55 Å, 3 of 5 Ba have risen by 0.10 to 0.14 Å and 1 of 5 O has sunk by 0.10 Å. The rest have kept their heights within 0.1 Å."]}, "run_times": ["search of a film's placings with PET-MAD (78 atoms): 62 s on 16 vCPUs (AMD EPYC).", "r²SCAN+rVV10 relaxation of a slab, 5 runs (30 to 78 atoms): 17 to 477 s each on 16 vCPUs (AMD EPYC).", "r²SCAN+rVV10 levels of a slab (78 atoms): 64 s on 16 vCPUs (AMD EPYC)."]}